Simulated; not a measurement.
{"formula": "C5H15NO7P2", "space_group": "P-1", "property": "band gap", "method": {"name": "HSE06, without phonons or spin–orbit coupling, but for the values that name the coupling", "program": "dft", "known_error": "In our tests on crystals of molecules or rare-gas atoms, HSE06's gap was 2 to 4.6 eV narrower than our G₀W₀'s and 3.8 narrower than one measured band gap, though 0.3 above one edge of absorption."}, "notes": ["Coordinates of k are in the reciprocal axes of the conventional cell."], "values": {"band_gap_eV": 7.78, "gap_type": "indirect", "valence_top_at": "zone-boundary point k = (0.5, 0, −0.5)", "conduction_bottom_at": "Γ", "least_direct_gap_eV": 7.9, "least_direct_gap_at": "Γ", "band_gap_with_spin_orbit_eV": 7.78}, "structure": {"cell": {"a": 7.049, "b": 7.522, "c": 9.993, "alpha": 98.94, "beta": 98.02, "gamma": 100.46}, "sites": [["C", "2i", 0.0367, 0.3611, 0.1737], ["C", "2i", 0.0625, 0.1392, 0.3451], ["C", "2i", 0.2401, 0.1075, 0.4384], ["C", "2i", 0.3619, 0.2985, 0.2855], ["C", "2i", 0.4127, 0.1502, 0.3622], ["H", "2i", -0.0161, 0.2322, 0.3977], ["H", "2i", 0.0404, 0.9874, 0.7038], ["H", "2i", 0.0692, 0.798, 0.133], ["H", "2i", 0.1308, 0.4271, 0.1089], ["H", "2i", 0.1389, 0.1208, 0.1515], ["H", "2i", 0.186, 0.5524, 0.5565], ["H", "2i", 0.2161, 0.9664, 0.4563], ["H", "2i", 0.2465, 0.2828, 0.886], ["H", "2i", 0.2664, 0.2011, 0.5373], ["H", "2i", 0.3141, 0.048, 0.9046], ["H", "2i", 0.3777, 0.4302, 0.3533], ["H", "2i", 0.4352, 0.3157, 0.1984], ["H", "2i", 0.4226, 0.0293, 0.2892], ["H", "2i", 0.4645, 0.2972, 0.9668], ["H", "2i", 0.4476, 0.8024, 0.5683], ["P", "2i", 0.0037, 0.4481, 0.6998], ["P", "2i", 0.1916, 0.7599, 0.9426], ["O", "2i", 0.0367, 0.3004, 0.7814], ["O", "2i", 0.1259, 0.8778, 0.0654], ["O", "2i", 0.1661, 0.6035, 0.4173], ["O", "2i", 0.2018, 0.5193, 0.6522], ["O", "2i", 0.3019, 0.8995, 0.8688], ["O", "2i", 0.2977, 0.6189, 0.9861], ["O", "2i", 0.3274, 0.2259, 0.9483], ["N", "2i", 0.1446, 0.2273, 0.2319]], "relaxed_in": "r²SCAN+rVV10", "starting_structure": "a measured one from the Crystallography Open Database"}, "ground_state": {"method": "r²SCAN+rVV10", "program": "dft", "energy_above_hull_meV_per_atom": 106, "band_gap_eV": 6.59, "magnetic_order": "none"}, "notes_on_the_results": {"notes": ["Spin–orbit coupling doesn't change the gap in r²SCAN on this structure, and so is taken not to change HSE06's."]}, "run_times": {"this_property": ["HSE06 single point with band energies (60 atoms, 12 k-points, bands at 8 k-points): 51 s on 16 vCPUs (Intel Xeon).", "r²SCAN single point, 2 runs (60 atoms): 11 s (24 k-points) and 13 s (96 k-points) on 16 vCPUs.", "r²SCAN single point with band energies, 2 runs (60 atoms, 24 k-points): 17 s (bands at 110 k-points) and 24 s (bands at 45 k-points) on 16 vCPUs.", "r²SCAN+SOC single point with band energies (60 atoms, 24 k-points, with a search for the band edges over many further k-points): 43 s on 16 vCPUs (Intel Xeon).", "Together these used 42 vCPU-minutes.", "Of these, the runs added for a study of the band edges with spin–orbit coupling (methods run: r²SCAN, r²SCAN+SOC) used 29 vCPU-minutes.", "A calculation may also rest on runs that weren't added for it."]}}